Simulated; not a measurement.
{"formula": "Li2PrIrH8", "space_group": "P-3m1", "property": "relaxed structure and formation energy", "method": {"name": "r²SCAN", "program": "our DFT code", "known_error": "On compounds of trivalent lanthanides with 4f in the core in our tests, it missed measured volumes by 1.5% and five formation enthalpies by 0.1 eV per atom on average. Its competing phases and elements may have used any of our builds. Put on one zero, their energies agreed within 0.13 meV per atom in nine of ten, but about one magnetic run in fifty ended in another state."}, "notes": ["A learned potential took the relaxation's first steps, and DFT finished it. No distortion of lower symmetry was looked for, except any that an order of spins or orbitals brings, so the crystal may be unstable against one.", "The values with spin–orbit coupling rest on a further run, with no atom moved. All the others leave it out.", "The hull is built from a list of measured and predicted phases of these elements, in the same method. Most of those were relaxed by a learned potential and then loosely by DFT, which in a few left the potential's cell as it was.", "The formation energy leaves out zero-point energy, which matters with so much hydrogen.", "A label such as H1 counts that element's sites, in the structure's order.", "The formation energy is relative to bcc Li, double hcp Pr, fcc Ir and H₂ molecules.", "Our list of phases has no other structure of this formula, so none was compared.", "Pr is calculated as trivalent, with its 4f electrons held in the core, so their moment and levels are left out. Its PAW file is pslibrary's, regenerated with an added f projector that was set by agreement with VASP.", "Holding 4f in the core leaves false steps in formation energy from one lanthanide to the next. The energy above the hull mostly cancels these steps. A frozen 4f shell overstates the lanthanides' contraction. In our r²SCAN tests against measured cells, insulators' volumes were typically 2% too large with Pr or Nd and 1 to 2% too small with Dy to Tm, against 0.5% too large with Y, La or Lu.", "The gap in r²SCAN is usually too narrow, but the 4f levels that are left out, above all Pr's and Tb's, can really lie inside a wide gap, and make the real one narrower still.", "Its values with spin–orbit coupling are our DFT code's without it, plus the changes that VASP finds in r²SCAN, since our DFT code can't add it with our PAW files that hold 4f electrons in the core."], "structure": {"cell": {"a": 4.504, "c": 6.252}, "sites": [["Li", "2d", "1/3", "2/3", 0.3836], ["Pr", "1a", 0, 0, 0], ["Ir", "1b", 0, 0, 0.5], ["H", "2d", "1/3", "2/3", 0.0541], ["H", "6i", 0.1705, 0.8295, 0.6578]], "relaxed_in": "r²SCAN", "before_relaxation": {"source": "a calculated one from the Alexandria database", "space_group": "P-3m1", "cell": {"a": 4.484, "c": 6.231}, "sites": [["Li", "2d", "1/3", "2/3", 0.3796], ["Pr", "1a", 0, 0, 0], ["Ir", "1b", 0, 0, 0.5], ["H", "2d", "1/3", "2/3", 0.0518], ["H", "6i", 0.1729, 0.8271, 0.6603]]}}, "values": {"formation_energy_eV_per_atom": -0.55, "energy_above_hull_meV_per_atom": 14, "band_gap_eV": 2.08, "gap_is_direct": false, "least_direct_gap_eV": 2.46, "density_g_per_cm3": 5.37, "volume_Å3_per_atom": 9.15, "magnetic_order_without_4f_moments": "none", "formation_energy_with_spin_orbit_eV_per_atom": -0.544, "band_gap_with_spin_orbit_eV": 2.08, "least_direct_gap_with_spin_orbit_eV": 2.36, "dimensions_of_bonding": 3, "is_polar": false, "nearest_neighbours_Å": {"Ir–H": 1.66, "Li–H": 2.06, "Pr–H": 2.52}, "neighbours": {"Li": "10 H (1 at 2.06, 3 at 2.13 and 6 at 2.27 Å)", "Pr": "12 H (6 at 2.52 and 6 at 2.62 Å) [PrH₁₂ icosahedron]", "Ir": "6 H at 1.66 Å [IrH₆ octahedron]", "H1": "1 Li at 2.06 Å and 3 Pr at 2.62 Å", "H2": "1 Ir at 1.66 Å, 3 Li (1 at 2.13 and 2 at 2.27 Å) and 1 Pr at 2.52 Å"}, "shortest_distances_of_other_pairs_Å": {"Li–Ir": 2.7, "Li–Li": 2.98, "Pr–Ir": 3.13, "Li–Pr": 3.54}, "lowest_mixture_of_other_formulas": [{"formula": "Li3IrH6", "space_group": "Pnma", "share_of_atoms": 0.556, "formation_energy_eV_per_atom": -0.531, "structure_is_from": "the Materials Project"}, {"formula": "PrH3", "space_group": "P6_3cm", "share_of_atoms": 0.222, "formation_energy_eV_per_atom": -0.647, "structure_is_by_analogy": true}, {"formula": "PrIrH6", "space_group": "R-3m", "share_of_atoms": 0.222, "formation_energy_eV_per_atom": -0.562, "structure_is_from": "Alexandria"}], "energy_above_that_mixture_meV_per_atom": 14}, "notes_on_the_results": {"notes": ["Through its 10 H, Li shares faces with 3 Li, 3 Pr and 3 Ir, and corners with 6 Li and 3 Pr. Through its 12 H, Pr shares faces with 6 Li and 2 Ir, edges with 6 Pr, and corners with 6 Li. Through its 6 H, Ir shares faces with 6 Li and 2 Pr.", "No moments survive from a start with parallel spins.", "The band gap is indirect, from Γ to M. The least direct gap lies at A.", "In VASP's r²SCAN, the gap with spin–orbit coupling is 2.11 eV, against 2.11 eV without it."]}, "run_times": {"relaxation_and_ground_state": ["The learned potential PET-OMat, first guess at the structure, which DFT may not use (12 atoms): 10 s on 4 vCPUs (AMD EPYC).", "Our DFT code, r²SCAN single point, 2 runs (12 atoms): 15 s (384 k-points) and 16 s (100 k-points, spin-polarised) on 4 vCPUs (Intel Xeon).", "Our DFT code, r²SCAN relaxation (12 atoms, 100 k-points, 7 steps): 12 s on 4 vCPUs (Intel Xeon).", "Our DFT code, r²SCAN single point with band energies, 4 runs (12 atoms, 100 k-points): from 6 s (bands at 7 k-points) to 21 s (bands at 4 k-points) on 4 vCPUs (Intel Xeon), summing to 51 s."]}}